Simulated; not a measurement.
{"subject": "a clean grain boundary", "material": "Ir (fcc)", "boundary": "Σ67 (337)[1-10] symmetric tilt boundary", "method": "Plane-wave PAW DFT in our DFT code, at 0 K, without vibrations or spin–orbit coupling. The cell is a periodic bicrystal of 52 atoms, with two equivalent boundaries about 12 Å apart. r²SCAN relaxed its atoms (to 0.01 eV/Å, from a shaken start in place of the program's test for saddles) and its third vector, with the other two held at r²SCAN's bulk lattice. The boundary's energy is the bicrystal's excess over the perfect crystal, on the same k-points in the plane. The work of separation is the energy to part one boundary into two faces in the same repeat, so it has no plastic work and no larger reconstruction. The faces are as the cut leaves them, and may keep part of the boundary. r²SCAN relaxed the faces on a coarser mesh, and their energy is on the bicrystal's. The values in PBEsol and RPBE are single points on r²SCAN's structures, scaled evenly to each method's own bulk volume. The bicrystal's mesh has 112 k-points, a Gaussian smearing of 0.15 eV is extrapolated to none, and the smooth cutoff's middle is 570 eV in r²SCAN, 450 eV in PBEsol and 450 eV in RPBE. The search for lower electronic states was on for these energies.", "search": "Potentials only proposed the structures. 2,984 trials, many with annealing, varied the grains' slide and the boundary's number of atoms, in repeats of up to 2 coincidence cells. Most ran on the learned potential NEP89, and the learned potential PET-MAD ranked the best. The first two searches, which were independent, ended on the same energy. r²SCAN relaxed 4 candidates, and this is the lowest that ended soundly, or the simplest within 0.003 J/m² plus 0.7% of it. The cut is the weakest that the potential found among 32 flat and wavy ones, with the two weakest compared in r²SCAN.", "lab_check": "This sort missed its lab check, of clean boundaries in metals. The median of three of our higher-energy boundaries stood for a polycrystal. The energies were measured hot, and ours are at 0 K. Works of separation are unchecked.", "our_tests": "These are of samples from all our crystals. Of 62 boundaries searched again, about three times as long and from other seeds, 4 fell by 3 to 5% in energy and no other by over 1%. In 30, grains 1.7 times as thick changed the energy by 1.3% on average (at most 6.5%), and the excess volume by 0.03 Å (10% of its mean). Relaxing 13 again, with no symmetry and the program's own tolerances and test for saddles, left 12 within 0.5%, while one grain of the other transformed. On six, VASP's r²SCAN was within 3% of our DFT code's in the work of separation, and in the energy within 4%, or 0.003 J/m² for a twin of 0.02.", "doubts": ["Some of these results are doubtful; see the notes after them."], "geometry": {"relation": "The upper grain is the lower one turned by 180° about the boundary's normal.", "disorientation_deg": 60.5, "lower_grain's_directions": {"x": "[1-10]", "y": "[77-6]"}, "r²SCAN_lattice_constants_A": [3.845, 3.845, 3.845], "in_series": ["symmetric tilt about [1-10], at 62.4° (the tilt angle, which is 0° on (001))"]}, "boundary_energy_J_m2": {"r²SCAN": 1.388, "PBEsol": 1.526, "RPBE": 1.282}, "work_of_separation_J_m2": {"r²SCAN": 4.79, "PBEsol": 5.05, "RPBE": 3.89}, "agreement": "The methods agree on the sign of the boundary's energy, and span 18% of r²SCAN's value. The methods agree on the sign of the work of separation, and span 24% of r²SCAN's value.", "r²SCAN_form": {"about": "A bond joins atoms within 3.28 Å. An atom is disturbed if its nearest shells, of twelve or more atoms, lie, as a root mean square, over a tenth of the shortest bond from their places in either grain. A hole's radius is the distance from its middle to the nearest nucleus. Counts are for one boundary.", "excess_volume_A3_per_A2": 0.25, "repeat_in_coincidence_cells": 1, "repeat's_area_A2": 30.3, "the_boundary's_plane_is": "no mirror or glide plane", "disturbed_atoms_per_nm2": 33.1, "net_bonds_missing_per_nm2": 23.1, "bonds_cut_in_separation_per_nm2": 39.7, "shortest_distances_A": {"bicrystal": {"Ir–Ir": 2.49}, "bulk": {"Ir–Ir": 2.72}}, "roomiest_hole's_radius_A": {"bicrystal": 2.12, "bulk": 1.92}}, "r²SCAN_sites": {"about": "The 12 most disturbed of the boundary's unlike sites, and then the bulk's.", "columns": ["element", "height_over_the_boundary_A", "in_each_repeat", "bonds", "shortest_bond_A", "mean_bond_A", "voronoi_volume_A3", "bader_charge_e"], "rows": [["Ir", -0.11, 1, 10, 2.61, 2.68, 15.1, 0.0], ["Ir", 1.02, 1, 11, 2.67, 2.77, 15.7, 0.05], ["Ir", -0.26, 1, 10, 2.49, 2.7, 15.4, -0.01], ["Ir", 0.75, 1, 10, 2.49, 2.66, 14.5, 0.0], ["Ir", -2.13, 1, 11, 2.49, 2.71, 14.3, -0.01], ["Ir", 1.73, 1, 11, 2.61, 2.67, 14.2, -0.04], ["Ir", -1.53, 1, 9, 2.49, 2.66, 15.5, 0.02], ["Ir", 2.47, 1, 11, 2.68, 2.73, 15.3, -0.02], ["Ir", -0.99, 1, 11, 2.67, 2.71, 14.8, -0.03], ["Ir", -2.69, 1, 12, 2.68, 2.77, 15.2, -0.03], ["Ir", 2.01, 1, 12, 2.67, 2.72, 14.2, 0.02], ["Ir", -3.78, 1, 12, 2.65, 2.72, 14.2, 0.0], ["Ir", "bulk", null, 12, 2.72, 2.72, 14.2, 0.0]]}, "r²SCAN_other_forms": [{"repeat_in_coincidence_cells": 1, "boundary_energy_J_m2": 1.401, "excess_volume_A3_per_A2": 0.22}, {"repeat_in_coincidence_cells": 1, "boundary_energy_J_m2": 1.542, "excess_volume_A3_per_A2": 0.25}], "r²SCAN_structure": {"about": "The relaxed bicrystal, in Cartesian Å. One boundary lies at z = 12.46, and the other at about 0.", "cell": [[2.719, 0.0, 0.0], [-1.359, 11.127, 0.0], [0.0, 0.0, 24.924]], "atoms": ["Ir 2.04 1.15 0.75", "Ir 0.68 5.68 1.02", "Ir -0.68 10.18 1.73", "Ir 2.04 3.53 2.01", "Ir 0.68 7.97 2.47", "Ir 0.68 1.38 3.04", "Ir -0.68 5.85 3.38", "Ir 0.68 10.35 4.02", "Ir 0.68 3.71 4.39", "Ir -0.68 8.18 4.87", "Ir 2.04 1.56 5.37", "Ir 0.68 6.03 5.76", "Ir -0.68 10.51 6.33", "Ir 2.04 3.86 6.73", "Ir 0.68 8.36 7.25", "Ir 0.68 1.70 7.69", "Ir -0.68 6.20 8.08", "Ir 0.68 10.66 8.69", "Ir 0.68 4.04 9.06", "Ir -0.68 8.56 9.77", "Ir 2.04 1.95 10.07", "Ir 0.68 6.32 10.33", "Ir -0.68 10.99 10.93", "Ir 2.04 4.33 11.47", "Ir 0.68 7.96 12.20", "Ir 0.68 2.20 12.35", "Ir -0.68 9.98 13.21", "Ir 0.68 5.44 13.49", "Ir 2.04 0.94 14.19", "Ir -0.68 7.59 14.47", "Ir 0.68 3.15 14.93", "Ir 0.68 9.75 15.50", "Ir 2.04 5.27 15.84", "Ir 0.68 0.78 16.48", "Ir 0.68 7.42 16.85", "Ir 2.04 2.95 17.33", "Ir -0.68 9.57 17.83", "Ir 0.68 5.10 18.22", "Ir 2.04 0.62 18.80", "Ir -0.68 7.27 19.19", "Ir 0.68 2.76 19.71", "Ir 0.68 9.43 20.15", "Ir 2.04 4.93 20.54", "Ir 0.68 0.46 21.15", "Ir 0.68 7.09 21.52", "Ir 2.04 2.57 22.24", "Ir -0.68 9.18 22.53", "Ir 0.68 4.80 22.79", "Ir 2.04 0.14 23.40", "Ir -0.68 6.80 23.93", "Ir 0.68 3.16 24.67", "Ir 0.68 8.93 24.81"]}, "notes_on_the_results": {"doubts": ["With all its atoms free, the cleaved cell's thin grains or its second boundary changed, and r²SCAN's work of separation was 4.73 J/m². So the half of it around that boundary was held, which can leave the work a few per cent high.", "On the final mesh the cleaved cell has a force of 0.4 eV/Å left, counting its held atoms."]}, "run_times": ["search for the boundary's low forms, on the learned potential NEP89 (in LAMMPS) and the learned potential PET-MAD, 2 runs: 754 to 779 s each on 16 vCPUs (AMD EPYC).", "r²SCAN relaxation of the bulk, in our DFT code (1 atoms): 14 s on 16 vCPUs (AMD EPYC).", "r²SCAN relaxation of one form of the boundary, with single points of it and of the perfect crystal, in our DFT code, 4 runs (52 to 54 atoms): 195 to 368 s each on 16 vCPUs (AMD EPYC, Intel Xeon).", "r²SCAN single points of the bicrystal and the perfect crystal, in our DFT code, 3 runs (28 to 54 atoms): 682 to 1,116 s each on 16 vCPUs (AMD EPYC).", "search for the weakest cut, on the learned potential PET-MAD, 2 runs (52 atoms): 66 to 265 s each on 16 vCPUs (AMD EPYC).", "r²SCAN relaxation and single point of the cleaved cell, in our DFT code, 3 runs (52 atoms): 942 to 1,576 s each on 16 vCPUs (AMD EPYC).", "PBEsol relaxation of the bulk, in our DFT code (1 atoms): 16 s on 16 vCPUs (AMD EPYC).", "PBEsol single points of the bicrystal and the perfect crystal, in our DFT code (52 atoms): 230 s on 16 vCPUs (AMD EPYC).", "PBEsol single point of the cleaved cell, in our DFT code (52 atoms): 467 s on 16 vCPUs (AMD EPYC).", "RPBE relaxation of the bulk, in our DFT code (1 atoms): 12 s on 16 vCPUs (AMD EPYC).", "RPBE single points of the bicrystal and the perfect crystal, in our DFT code (52 atoms): 217 s on 16 vCPUs (AMD EPYC).", "RPBE single point of the cleaved cell, in our DFT code (52 atoms): 508 s on 16 vCPUs (AMD EPYC)."]}